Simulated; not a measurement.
{"formula": "Y2RhAu", "space_group": "Amm2", "property": "Bader charges", "method": {"name": "r²SCAN, with Bader's analysis of the density", "program": "our DFT code", "known_error": "In our tests on over 100 crystals, our DFT code's and VASP's mean charges of an element differed by 0.01 e in the median, and by about 0.3 e at most, in perchlorates, where our DFT code's match a calculation with all the electrons."}, "notes": ["A Bader charge is not an oxidation state: in a salt it's usually smaller, and in an alloy it also counts how the atoms share the space.", "Our own script averages the atoms' charges, and gives any maximum of the density on a bond between two like atoms of a non-metal or metalloid to those atoms.", "Electrons between the atoms, as in an electride, count as an atom's unless the density has a maximum there.", "The values leave out spin–orbit coupling."], "values": {"mean_charges_e": {"Y": 1.67, "Rh": -1.67, "Au": -1.66}, "mean_basin_volumes_Å3": {"Y": 15.8, "Rh": 28.5, "Au": 29.5}}, "structure": {"cell": {"a": 4.508, "b": 3.786, "c": 10.51}, "sites": [["Y", "2a", 0, 0, 0], ["Y", "2b", 0.5, 0, 0.2794], ["Rh", "2a", 0, 0, 0.7325], ["Au", "2b", 0.5, 0, 0.5603]], "relaxed_in": "r²SCAN", "starting_structure": "a calculated one from the Alexandria database"}, "ground_state": {"method": "r²SCAN", "program": "our DFT code", "energy_above_hull_meV_per_atom": 22, "magnetic_order": "none"}, "run_times": {"this_property": ["Our DFT code, r²SCAN single point with Bader charges (4 atoms, 2,352 k-points): 44 s on 4 vCPUs (AMD EPYC)."]}}